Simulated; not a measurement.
{"formula": "MgV4O8", "space_group": "C2", "property": "magnetic ground state among collinear orders", "method": {"name": "r²SCAN+U (U = 1 eV on V)", "program": "dft", "known_error": "On oxides and halides with a U in our tests, it told rightly whether a magnet has a net moment or is an antiferromagnet in 158 of 184, missed measured ordered moments by 0.3 μB on average, and gave an order to 10 of 11 that really have none. Its competing phases and elements may have used one too. Put on one zero, their energies agreed within 0.13 meV per atom in nine of ten, but about one magnetic run in fifty ended in another state."}, "notes": ["The moments are spins alone, and a site's is that within a sphere whose radius is about 0.4 of its atom's shortest bond.", "A label such as V1 counts that element's sites, in the structure's order.", "The crystal's structure is within 0.1 Å of space group Imm2.", "In our tests on oxides, the gap in r²SCAN with a U missed measured ones by 0.5 eV on average, and was about as often too wide as too narrow.", "With a U, an order of the d orbitals can distort a crystal far more than it really does."], "caution": "Some of these results are doubtful; see the notes after them.", "values": {"magnetic_order": "antiferromagnetic", "kind_of_order_is_decided_in_this_method": true, "net_moment_μB_per_formula_unit": 0.0, "site_moments_μB": {"V1": [0.86, -0.86], "V2": [1.39, -1.39], "O2": [0.07, -0.07]}, "list_of_orders": [{"order": "the ground state's order (spins opposed in none of the V1–V2 pairs at 2.82 Å, all of the V2–V2 pairs at 2.97 Å, all of the V1–V1 pairs at 3.03 Å and half of the V1–V2 pairs at 3.04 Å)", "energy_meV_per_magnetic_atom": -6.3}, {"order": "spins opposed in none of the V1–V2 pairs at 2.82 Å, none of the V2–V2 pairs at 2.97 Å, all of the V1–V1 pairs at 3.03 Å and half of the V1–V2 pairs at 3.04 Å", "energy_meV_per_magnetic_atom": -2.6}, {"order": "spins opposed in none of the V1–V2 pairs at 2.82 Å, all of the V2–V2 pairs at 2.97 Å, none of the V1–V1 pairs at 3.03 Å and half of the V1–V2 pairs at 3.04 Å", "energy_meV_per_magnetic_atom": -2.5}, {"order": "parallel spins", "energy_meV_per_magnetic_atom": 0}, {"order": "spins opposed in all of the V1–V2 pairs at 2.82 Å, all of the V2–V2 pairs at 2.97 Å, all of the V1–V1 pairs at 3.03 Å and half of the V1–V2 pairs at 3.04 Å", "energy_meV_per_magnetic_atom": 34}]}, "structure": {"cell": {"a": 8.502, "b": 7.995, "c": 5.974, "beta": 134.23}, "sites": [["Mg", "2a", 0, 0, 0], ["V", "4c", 0.0001, 0.6096, 0.7513], ["V", "4c", 0.2424, 0.8826, 0.7447], ["O", "4c", 0.0023, 0.8635, 0.7278], ["O", "4c", 0.0034, 0.3893, 0.2258], ["O", "4c", 0.2076, 0.6189, 0.2069], ["O", "4c", 0.222, 0.631, 0.7202]], "relaxed_in": "r²SCAN+U (U = 1 eV on V)", "starting_structure": "a calculated one from the Materials Project"}, "ground_state": {"method": "r²SCAN+U", "program": "dft", "energy_above_hull_meV_per_atom": 83}, "notes_on_the_results": {"notes": ["By their coarse meshes of k-points, the list's energies can be several meV off.", "The crystal's relaxation began in space group Imm2 with 13 atoms in the primitive cell, and didn't keep that symmetry.", "Another structure of this formula, one from the Materials Project in space group C2/m, lies 16 meV per atom below the crystal.", "Spins are parallel out to 2.82 Å, and opposed in all of the V2–V2 pairs at 2.95 Å and in none of the V1–V1 pairs at 2.97 Å. The spins form (001) layers 2.2 Å apart, two up and two down.", "This is the lowest state found from 16 collinear starts. The list's distances and energies, per V, are from rougher runs with fewer k-points, on the structure relaxed from parallel spins. With the two compared states relaxed and with the full k-points, this state lies 8.7 meV per V below parallel spins. The list leaves out further states, from +2.5 up.", "The electrons with a U may settle in several states, and this is the lowest that a search found in this cell. The orbitals with a U have less symmetry than the starting structure, and the atoms were free to follow."]}}